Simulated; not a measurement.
{"formula": "CdBeTe2", "space_group": "Pmc2_1", "property": "band gap under pressure", "method": {"name": "r²SCAN+rVV10, from cells of slightly less and more volume with the shape and atoms relaxed, at 0 K", "program": "dft", "known_error": "In our tests of r²SCAN on nine mostly stiff crystals without moments, the gap's dE/d ln V was on average 1.0 eV from the measured one and its dE/dP 7 meV per GPa, though a soft crystal's error per GPa can be many times that."}, "notes": ["The slopes leave out spin–orbit coupling, which can change them.", "The remaining notes are on the crystal's structure and ground state.", "The gap in r²SCAN+rVV10 is typically 20 to 30% too narrow, by our tests.", "With spin–orbit coupling a gap in r²SCAN+rVV10 is usually too narrow, so it needn't be nearer the real one than the gap without."], "caution": "Some of these results are doubtful; see the notes after them.", "values": {"gap_slope_with_pressure_meV_per_GPa": -37.2, "gap_slope_with_log_volume_eV": 1.86, "least_direct_gap_slope_with_log_volume_eV": null, "hydrostatic_bulk_modulus_GPa": 49.9}, "structure": {"cell": {"a": 4.213, "b": 7.512, "c": 7.067}, "sites": [["Cd", "2a", 0, 0.1721, 0], ["Be", "2b", 0.5, 0.343, 0.4931], ["Te", "2a", 0, 0.1895, 0.3964], ["Te", "2b", 0.5, 0.3661, 0.8405]], "relaxed_in": "r²SCAN+rVV10", "starting_structure": "a calculated one from the Alexandria database"}, "ground_state": {"method": "r²SCAN+rVV10", "program": "dft", "energy_above_hull_meV_per_atom": 40, "band_gap_eV": 1.89, "band_gap_with_spin_orbit_eV": 1.7, "magnetic_order": "none"}, "notes_on_the_results": {"notes": ["With 2% less and more volume (steps of 0.02 in ln V), and the shape and atoms relaxed, the pressure changes by +1.04 and −0.96 GPa, which is a bulk modulus of 49.9 GPa. Each 1% of volume changes a by 0.42%, b by 0.29% and c by 0.29%.", "The r²SCAN+rVV10 gap changes by −39 meV when squeezed and by +36 meV when stretched, so dE/d ln V is 1.86 eV and dE/dP is −37.2 meV per GPa.", "The least direct gap changes by +20 meV when squeezed and by −52 meV when stretched. Those make no single slope. The squeezed side alone gives a dE/d ln V of −0.99 eV and the stretched side −2.61, and neither counts as a result.", "The remaining notes are on the crystal's structure and ground state.", "Another structure of this formula, one built by analogy in space group I-42d, lies 22 meV per atom below the crystal."]}, "run_times": {"this_property": ["r²SCAN+rVV10 relaxation in a fixed cell, 6 runs (8 atoms, 168 k-points): from 12 s to 21 s (both of those: 3 steps) on 16 vCPUs (AMD EPYC), summing to 90 s.", "r²SCAN+rVV10 single point with band energies, 3 runs (8 atoms, 54 k-points, bands at 55 k-points): 19 to 21 s each on 4 vCPUs (AMD EPYC), summing to 61 s.", "Together these used 28 vCPU-minutes."]}}